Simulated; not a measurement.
{"formula": "Ca2LuSe3", "space_group": "P-3m1", "property": "plasma frequency and Fermi velocity", "method": {"name": "r²SCAN", "program": "The DFT code and BoltzTraP2 26.3.1", "known_error": "In our tests on 28 metals, its plasma frequencies missed the measured ones by 13% in the median and were mostly too high, most of all in the magnets Fe and FeSn, at 1.7 and 2.6 times the measured."}, "notes": ["BoltzTraP2 interpolated the bands from 362 irreducible k-points. The sums over the Fermi surface are at 300 K, without spin–orbit coupling. The plasma frequency is Drude's, unscreened. All electrons are taken to have one mean free path λ, which isn't calculated. Correlations that make electrons heavier are left out."], "values": {"plasma_frequency_eV": 3.43, "rms_fermi_velocity_1e5_m_per_s": 7.0, "resistivity_times_mean_free_path_1e-16_ohm_m2": 29.8, "lowest_plasma_frequency_eV": 1.79, "highest_plasma_frequency_eV": 4.0, "resistivity_times_mean_free_path_along_best_axis_1e-16_ohm_m2": 21.9, "resistivity_times_mean_free_path_along_worst_axis_1e-16_ohm_m2": 107}, "structure": {"cell": {"a": 4.089, "c": 10.122}, "sites": [["Ca", "2d", "1/3", "2/3", 0.3304], ["Lu", "1a", 0, 0, 0], ["Se", "1b", 0, 0, 0.5], ["Se", "2d", "1/3", "2/3", 0.8435]], "relaxed_in": "r²SCAN", "starting_structure": "a calculated one from the Open Quantum Materials Database"}, "ground_state": {"method": "r²SCAN", "program": "dft", "energy_above_hull_meV_per_atom": 18, "magnetic_order": "none"}, "notes_on_the_results": {"notes": ["The plasma frequency is 4.00 eV in the ab plane and 1.79 along c, with a root mean square of 3.43. On their own k-mesh, these sums have 0.22 states per eV and atom at the Fermi level.", "The resistivity times λ is 21.9 × 10⁻¹⁶ Ω m² in the ab plane and 107 along c, with a harmonic mean of 29.8."]}, "run_times": {"this_property": ["r²SCAN single point with band energies, 2 runs (6 atoms, 400 k-points): 21 s (bands at 69 k-points) and 22 s (bands at 183 k-points) on 4 vCPUs (Intel Xeon).", "r²SCAN single point with band energies, 3 runs (6 atoms, 400 k-points): from 8 s (bands at 320 k-points) to 9 s (bands at 362 k-points) on 16 vCPUs (Intel Xeon), summing to 25 s.", "BoltzTraP2, band interpolation and Boltzmann transport, 3 runs (6 atoms, 2 bands): from 4 s (69 irreducible k-points) to 4 s (362 irreducible k-points) on 4 vCPUs (AMD EPYC), summing to 12 s.", "Together these used 10 vCPU-minutes."]}}